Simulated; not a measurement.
{"formula": "InCrF5", "space_group": "Immm", "property": "phonon spectrum", "method": {"name": "harmonic phonons by finite displacements in r²SCAN+U", "program": "Our DFT code for the forces and phonopy 4.13 for the dynamical matrices, with our own scripts for the force constants, their interpolation and the sums", "known_error": "In our tests of r²SCAN, 11 of 136 crystals with a measured structure had an imaginary mode, and in 7 crystals whose lowest mode was at 20i to 73i cm⁻¹, VASP's lay within 9 cm⁻¹ of it. Those tests had phonopy's usual interpolation, and not this one, which hasn't been tested against measurement. It's least sure for the softest sound waves, which it can make too stiff or too soft, above all in layers, chains or molecules."}, "notes": ["The force constants are from frozen waves at 6 distinct wavevectors, on a superlattice that is at least 8 Å across.", "Its magnetic state has less symmetry than its space group, as has any distortion that comes with it, which can split modes, and where it makes two kinds of one named point, the softer is listed.", "The LO–TO splitting is from Born charges and ε∞ found by perturbation theory in our DFT code with PBEsol+U, on the crystal as relaxed in PBEsol+U, with a U of 2.8 eV on Cr, so the longitudinal modes and the highest frequency are less sure than the rest.", "The optical frequencies at Γ are without the shift of the longitudinal modes.", "The zone's boundary is listed only where a wave doubles the cell.", "A negative frequency is an imaginary one.", "Wavevectors q are in the reciprocal axes of the conventional cell.", "The remaining notes are on the crystal's structure and ground state.", "In our tests on five chlorides and bromides, the gap in r²SCAN with a U was up to 1.5 eV too narrow. We have tested no fluoride, whose gap may be several eV too narrow.", "r²SCAN+U can choose the wrong magnetic order, or give one to a crystal that really has none."], "caution": "Some of these results are doubtful; see the notes after them.", "structure": {"cell": {"a": 4.028, "b": 6.583, "c": 8.017}, "sites": [["In", "2a", 0, 0, 0], ["Cr", "2c", 0.5, 0.5, 0], ["F", "2b", 0, 0.5, 0.5], ["F", "4g", 0, 0.3137, 0], ["F", "4i", 0, 0, 0.2594]], "relaxed_in": "r²SCAN+U (U = 1 eV on Cr)", "starting_structure": "a calculated one from the Alexandria database"}, "values": {"has_imaginary_modes": true, "most_imaginary_frequency_cm-1": -181, "most_imaginary_at": "q = (0, 1/2, 1/2)", "highest_frequency_cm-1": 704, "optical_frequencies_at_gamma_cm-1": [-170, -50, -32, 101, 101, 133, 137, 155, 178, 182, 187, 207, 310, 430, 467, 569, 588, 661], "highest_longitudinal_frequency_at_gamma_cm-1": 704, "frequencies_at_zone_boundary_cm-1": {"q = (0, 1/2, 1/2)": [-181, 61, 76, 81, 86, 88, 101, 138, 146, 146, 149, 167, 184, 198, 227, 276, 388, 516, 602, 614, 661], "q = (0, 0, 1)": [-171, -51, 60, 61, 65, 74, 93, 97, 107, 128, 141, 163, 181, 195, 227, 342, 430, 504, 572, 611, 661], "q = (1/2, 0, 1/2)": [-112, -34, 26, 61, 99, 108, 145, 155, 163, 178, 204, 215, 215, 230, 250, 307, 415, 474, 541, 579, 680], "q = (1/2, 1/2, 0)": [-72, -65, -42, 64, 82, 105, 108, 154, 158, 167, 180, 216, 222, 249, 302, 307, 351, 517, 548, 569, 669]}, "dispersion_cm-1": {"(ζ, 0, 0)": {"ζ = 0": [-170, -49, -32, 0, 0, 0, 101, 106, 133, 137, 170, 181, 187, 207, 282, 310, 434, 467, 569, 588, 704], "ζ = 1/4*": [-137, -29, 30, 31, 37, 85, 105, 146, 159, 177, 182, 194, 195, 199, 285, 308, 425, 468, 569, 570, 690], "ζ = 1/2*": [-112, -59, 18, 65, 69, 89, 128, 149, 155, 181, 199, 210, 212, 229, 309, 310, 415, 473, 548, 570, 673], "ζ = 3/4*": [-133, 34, 37, 79, 84, 89, 106, 110, 140, 167, 170, 174, 197, 216, 240, 329, 422, 490, 571, 573, 675], "ζ = 1": [-171, -51, 60, 61, 65, 74, 93, 97, 107, 128, 141, 163, 181, 195, 227, 342, 430, 504, 572, 611, 661]}, "(0, ζ, 0)": {"ζ = 0": [-170, -32, 0, 0, 0, 59, 101, 103, 133, 153, 171, 181, 187, 207, 212, 310, 467, 500, 569, 588, 661], "ζ = 1/4*": [-174, -13, 33, 39, 64, 68, 101, 106, 132, 154, 173, 177, 186, 203, 209, 316, 433, 522, 570, 592, 661], "ζ = 1/2*": [-179, 30, 62, 71, 73, 94, 100, 106, 130, 146, 151, 180, 184, 195, 217, 328, 399, 534, 572, 600, 660], "ζ = 3/4*": [-176, 35, 50, 70, 85, 89, 90, 104, 107, 128, 142, 168, 186, 192, 227, 338, 408, 522, 572, 607, 660], "ζ = 1": [-171, -51, 60, 61, 65, 74, 93, 97, 107, 128, 141, 163, 181, 195, 227, 342, 430, 504, 572, 611, 661]}, "(0, 0, ζ)": {"ζ = 0": [-170, -50, -32, 0, 0, 0, 101, 113, 133, 137, 155, 178, 182, 207, 223, 311, 430, 467, 588, 661, 677], "ζ = 1/4*": [-170, -48, 1, 19, 27, 85, 96, 112, 132, 133, 154, 177, 181, 212, 225, 291, 430, 471, 589, 661, 671], "ζ = 1/2*": [-170, -47, 32, 39, 64, 86, 102, 122, 129, 148, 150, 169, 187, 204, 221, 280, 430, 483, 586, 652, 661], "ζ = 3/4*": [-171, -49, 52, 55, 77, 88, 89, 106, 128, 131, 144, 164, 177, 193, 225, 319, 430, 497, 576, 626, 661], "ζ = 1": [-171, -51, 60, 61, 65, 74, 93, 97, 107, 128, 141, 163, 181, 195, 227, 342, 430, 504, 572, 611, 661]}}, "density_of_states": {"bin_width_cm-1": 40, "percent_of_modes": [4, 9, 12, 12, 13, 10, 3, 4, 1, 2, 2, 1, 4, 2, 7, 1, 3, 1], "percent_imaginary": 8.6}, "mean_frequency_cm-1": null, "zero_point_energy_meV_per_atom": null, "vibrational_entropy_J_per_K_mol_atoms": null, "isochoric_heat_capacity_J_per_K_mol_atoms": null}, "ground_state": {"method": "r²SCAN+U", "program": "our DFT code", "energy_above_hull_meV_per_atom": 133, "magnetic_order": "antiferromagnetic"}, "notes_on_the_results": {"notes": ["For the interpolation, each force constant, apart from the dipoles' part, which is summed by Ewald's method, is shared among its pair's periodic images, with weights that fall as the seventh power of their distance, and the shares are then adjusted to meet Born and Huang's conditions of rotational invariance and zero stress. That leaves the modes at the superlattice's own wavevectors as they were calculated.", "There are imaginary modes at 6 of the 6 wavevectors that were calculated. The lowest calculated mode is 181i cm⁻¹ at q = (0, 1/2, 1/2). It has 96% of its kinetic energy on F, and moves the atoms mostly along a. F moves furthest. So the crystal would distort at 0 K, unless zero-point motion prevents it. Heat can make such a structure stable, which harmonic phonons can't show.", "The sums over the modes don't count as values, since they need every mode to be real. With every imaginary mode, which is 8.6% of all, taken as a real one of the same size, the sums over the zone give a mean frequency of 241 cm⁻¹, a zero-point energy of 44.8 meV per atom, and at 298 K an entropy of 31.4 and a heat capacity of 21.5 J/(K·mol of atoms). The lowest gap in the spectrum runs from 342 to 351 cm⁻¹.", "The forces are those of its calculated antiferromagnetic order at 0 K.", "The dispersion's lines are in the reciprocal axes of the conventional cell, and run from Γ up to the wave that doubles the primitive cell. A point with * is interpolated, which is least sure for the lowest branches, and can make a real mode imaginary, or an imaginary one real. At ζ = 0 the longitudinal modes have their shift for that direction. On a superlattice under 10 Å across, a low mode with * can be off by half or more, as one was in our test of HfVGe. The moments make some equivalent directions unlike. Each line is only one of those, and its indices don't say which."]}, "run_times": {"this_property": ["Our DFT code, r²SCAN+U single point, 71 runs (spin-polarised): from 8 s (14 atoms, 128 k-points) to 2.2 min (28 atoms, 64 k-points) on 16 vCPUs, summing to 47 min.", "Our DFT code, PBEsol+U single point, 4 runs (14 atoms, spin-polarised): from 8 s to 13 s (both of those: 45 k-points) on 4 vCPUs (Intel Xeon), summing to 37 s.", "Our DFT code, PBEsol+U single point (14 atoms, 175 k-points, spin-polarised): 9 s on 16 vCPUs (AMD EPYC).", "Our DFT code, PBEsol+U search for the lowest filling of the orbitals, 2 runs (14 atoms, spin-polarised, light settings): 5 s (12 k-points) and 10 s (18 k-points) on 4 vCPUs (Intel Xeon).", "Our DFT code, PBEsol+U relaxation, 2 runs (14 atoms, 45 k-points, spin-polarised): 5 s (2 steps) and 14 s (10 steps) on 16 vCPUs.", "Our DFT code, PBEsol+U single point with band energies, 2 runs (14 atoms, 175 k-points, spin-polarised): 6 s (bands at 15 k-points) and 12 s (bands at 107 k-points) on 16 vCPUs (AMD EPYC).", "Our DFT code, PBEsol+U DFPT permittivity and Born charges with their ground state (14 atoms, 75 k-points, further k-points of its own for the field's response, spin-polarised): 17 s on 16 vCPUs (AMD EPYC).", "phonopy, phonon spectrum and thermal properties from given force constants (7 atoms): 6 s on 4 vCPUs (AMD EPYC).", "phonopy, phonon spectrum and thermal properties from given force constants (7 atoms): 19 s on 1 vCPU (Intel Xeon).", "phonopy, phonon density of states from given force constants (7 atoms): 8 s on 1 vCPU (Intel Xeon).", "phonopy, phonon dispersion from given force constants (7 atoms): 1 s on 1 vCPU (Intel Xeon).", "Together these used 13 vCPU-hours."]}}